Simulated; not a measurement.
{"formula": "K2CrSe3", "space_group": "C2/c", "property": "magnetocrystalline anisotropy and orbital moments", "method": {"name": "r²SCAN with spin–orbit coupling, in the projected form, by second variation", "program": "dft", "known_error": "Our tests hardly cover such a crystal, and so don't give its error. r²SCAN has no unique form for spins that can tilt. On 60 random magnets with small cells, in the DFT code but with older PAW data and coarser k-meshes, the spin–orbit part in its multicollinear form, which we trust less, differed from the projected form's by a median of 21%, and had the other sign for 6. In the projected form, second variation came within 10% of self-consistent runs for 56 of the 58 of those that had both."}, "notes": ["These values belong to the calculated collinear order, which may well not be the real one, and another order would have others.", "None of the insulators with first-row d³ or high-spin d⁵ ions that we set against measurement had a measured anisotropy over 0.3 meV per magnetic atom. Where the calculated one was larger, PBE and r²SCAN have differed by as much as a factor of two or three.", "The anisotropy is for 0 K, and includes the dipolar energy. We haven't tested the orbital moments against measurements.", "An element's sites are numbered as they come in the structure.", "The remaining notes are on the crystal's structure and ground state.", "r²SCAN+rVV10 can choose the wrong magnetic order, or give one to a crystal that really has none."], "caution": "Some of these results are doubtful; see the notes after them.", "values": {"anisotropy_constant_MJ_per_m3": 0.81, "anisotropy_energy_meV_per_magnetic_atom": 0.85, "easy_axis": "b", "hard_axis": "[−0.54 0 1]", "direction_is_clear_of_the_known_error": null, "spin_magnetisation_T": 0.14, "orbital_moments_μB": {"spins along b": {"Cr": -0.023, "Se1": 0.031, "Se2": 0.01}, "spins along [0.60 0 1]": {"Cr": 0.012, "Se1": 0.018, "Se2": 0.008}}}, "structure": {"cell": {"a": 11.85, "b": 8.436, "c": 6.835, "beta": 97.88}, "sites": [["K", "8f", 0.1582, 0.1633, 0.1851], ["Cr", "4e", 0, 0.5778, 0.25], ["Se", "4e", 0, 0.8517, 0.25], ["Se", "8f", 0.1336, 0.4538, 0.4909]], "relaxed_in": "r²SCAN+rVV10", "starting_structure": "a calculated one from the Alexandria database"}, "ground_state": {"method": "r²SCAN+rVV10", "program": "dft", "energy_above_hull_meV_per_atom": 88, "magnetic_order": "ferromagnetic", "kind_of_order_is_decided_in_this_method": false}, "notes_on_the_results": {"notes": ["These values may be far off, even in sign, since it is an insulator whose Cr has 2 of one spin's d orbitals, and none of the other's, over 80% full.", "Spin–orbit coupling is added to the collinear state by second variation. In r²SCAN the spin moments within atomic spheres are Cr 2.21, Se1 −0.10, Se2 −0.10 μB.", "The easiest direction comes out as b. Spins along [0.60 0 1] cost 0.85 meV per magnetic atom more, and along [−0.54 0 1], the hardest, 1.70. The barrier between the first two is K = 0.81 MJ/m³, to within about 0.01 from the k-points and their smearing.", "In meV per magnetic atom, the energy along [0.60 0 1] less that along b is made of +0.86 from spin–orbit coupling in second variation and +0.00 from the dipolar fields between the atoms (without a sample's shape). Half the change in each element's spin–orbit energy is K +0.00, Cr +0.33, Se +0.50. That splits what two elements cause together equally between them, and would add up to the first part if second order were exact.", "Orbital moments are means over a site's atoms, projected on orthogonalised (Löwdin) atomic orbitals, in second variation, and positive where parallel to the atom's spin.", "The anisotropy field 2|K|/M would be 14.7 T and the hardness 7.31, but no field, magnetic hardness or energy product is given as a value where μ₀M is under 0.2 T.", "The dipolar part is summed over the spin density of the run without spin–orbit coupling. It leaves out each atom's field on itself, taking an atom to be all the points that lie nearest to it.", "In its projected form, r²SCAN sees the spin density only along the direction that is being tested, so a tilt of the spins away from that direction has no exchange field.", "The finest k-mesh has 1,176 points, with a smearing of 0.1 eV. The directions are compared by their free energies at that smearing. The PAW data and the cutoff, of 528 eV, are the defaults of the DFT code.", "The remaining notes are on the crystal's structure and ground state.", "The magnetic order is undecided, since the lowest states are too close to rank with confidence.", "The gap depends on the order: in r²SCAN+rVV10 and on the same k-points, another state, with opposed spins and no net moment, has a gap of 0.28 eV.", "Calculated moments can open a gap as narrow as this crystal's in one that is really a metal, as r²SCAN's do in TaSe₂, though a real gap may also be wider."]}, "run_times": {"this_property": ["r²SCAN single point (12 atoms, 147 k-points, spin-polarised): 33 s on 8 vCPUs (Intel Xeon).", "NumPy and SciPy, dipolar sum over the spin density: 8 s on 8 vCPUs (Intel Xeon).", "r²SCAN single point with force-theorem magnetic anisotropy, continued from the converged state (12 atoms, 147 k-points, 1,176-point k-mesh for the non-self-consistent bands, spin-polarised): 5.2 min on 8 vCPUs (Intel Xeon).", "Together these used 47 vCPU-minutes."]}}